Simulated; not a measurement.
{"formula": "Rb2PaF6", "space_group": "P4_2/mnm", "property": "refractive index and optical absorption", "method": {"name": "r²SCAN by independent particles, moved to HSE06's gap, without excitons, local fields, phonons or spin–orbit coupling", "program": "dft", "known_error": "We have no test on magnets, and in our tests on 54 other crystals with direct gaps over 1.2 eV, it missed the refractive index measured below the gap by 3% on average."}, "notes": ["In a magnet one shift for all transitions is crude, and those within an ion's own shell, which colour many such crystals, are missing. With Pa, spin–orbit coupling could lower the edge by anything from almost nothing to about 1.2 eV, and no value from this spectrum is corrected for that. If p, d or f levels of Pa form a band edge, spin–orbit coupling mixes them, which can brighten a weak or forbidden transition, though not one that parity forbids, and can shrink the spread between polarisations. r²SCAN misplaces the f levels of Pa, so the transitions from or to them are unreliable.", "Spin–orbit coupling, which is left out, splits a partly filled f shell, and may change the gap and this spectrum markedly.", "The onsets share the error of HSE06's gap. We have no test on such magnets, and in our tests on four magnetic dioxides of actinides HSE06 missed the measured gap by 0.3 eV on average.", "The remaining notes are on the crystal's structure and ground state.", "Few compounds of Pa have been made, so a missing competing phase is likelier than usual.", "A partly filled 5f shell has several states in r²SCAN, and a calculation can end in one that is up to 0.1 eV per atom above the lowest, with another gap and another ranking of the magnetic orders.", "r²SCAN puts the filled 5f levels of protactinium too high and the empty ones too low, so the real gap may be much wider than r²SCAN's, as it was by 1.5 to 2 eV in our tests of three dioxides.", "With spin–orbit coupling a gap in r²SCAN is usually too narrow, so it needn't be nearer the real one than the gap without.", "r²SCAN can choose the wrong magnetic order, or give one to a crystal that really has none."], "caution": "The crystal's structure or ground state is in some doubt; see the notes after the results.", "structure": {"cell": {"a": 5.927, "c": 12.242}, "sites": [["Rb", "4e", 0, 0, 0.336], ["Pa", "2a", 0, 0, 0], ["F", "4f", 0.263, 0.263, 0], ["F", "8j", 0.325, 0.325, 0.3658]], "relaxed_in": "r²SCAN", "starting_structure": "a calculated one from the Open Quantum Materials Database"}, "values": {"refractive_index_at_long_wavelengths": 1.4, "electronic_permittivity": 1.96, "refractive_index_at_589_nm": 1.41, "refractive_index_at_589_nm_by_polarisation": {"across c": 1.4, "along c": 1.42}, "birefringence_at_long_wavelengths": 0.013, "birefringence_at_589_nm": 0.013, "abbe_number": 65, "onset_of_direct_absorption_at_1_per_μm_eV": 4.96, "onset_above_band_gap_eV": 2.03, "onset_of_direct_absorption_at_10_per_μm_eV": 5.2, "direct_absorption_at_589_nm_per_μm": 0, "efficiency_of_an_ideal_solar_cell_0.5_μm_thick_by_direct_absorption_percent": 0.1}, "ground_state": {"method": "r²SCAN", "program": "dft", "energy_above_hull_meV_per_atom": 51, "magnetic_order": "ferromagnetic", "kind_of_order_is_decided_in_this_method": false}, "notes_on_the_results": {"notes": ["Every transition is moved up by 1.39 eV, which makes the least direct gap 2.93 eV, as in HSE06. That is also its band gap.", "The transition across r²SCAN's least direct gap, at Γ, is forbidden or nearly so: its Kane energy 2|p|²/m is under 0.01 eV. No transition at that point up to 3.0 eV higher has a mean Kane energy of 1 eV.", "Direct absorption that is under 1 per μm, but can still matter in a thick piece, begins at the least direct gap of 2.93 eV.", "Some polarisation reaches 1 per μm at 4.93 eV, and at 5.11 eV all of them do, a spread of 0.18 eV. By axis, it is first reached at 4.93 eV across c and 5.11 eV along c.", "Up to 10 eV, the mean ε₂, smoothed by 0.1 eV, has peaks of 0.56 at 5.3 eV and 1.6 at 9.3 eV.", "Sunlight (AM1.5G) offers 2.2 mA/cm² above the band gap of 2.93 eV, of which a film 500 nm thick on a mirror, with no reflection at its front, absorbs 0.1. With only the radiative loss of a perfect absorber with that gap, a film's efficiency would be 0.1%.", "The remaining notes are on the crystal's structure and ground state.", "The crystal lies 51 meV per atom above another structure of this formula, one built by analogy with a form of Rb₂ThF₆, in space group P-62m.", "The ground state's moments on protactinium are the spins alone, without the orbital moments that spin–orbit coupling brings. The real moments on protactinium, and their order, may be quite different, or they may vanish.", "The magnetic order is undecided, since the lowest states are too close to rank with confidence."]}, "run_times": {"this_property": ["HSE06 single point with band energies, 2 runs (18 atoms, 16 k-points, bands at 3 k-points, spin-polarised): 1.7 to 1.9 min each on 16 vCPUs (AMD EPYC).", "PBEsol+U single point, 2 runs (18 atoms, 8 k-points, spin-polarised): 14 to 16 s each on 4 vCPUs (Intel Xeon).", "PBEsol+U search for the lowest filling of the orbitals (18 atoms, 8 k-points, spin-polarised, light settings): 33 s on 4 vCPUs (Intel Xeon).", "r²SCAN single point with independent-particle optics, 2 runs (18 atoms, 128 k-points, spin-polarised): 24 s (1 k-point for the optics, 55 empty bands) and 3.4 min (104 empty bands, k·p interpolation between the k-points) on 16 vCPUs (AMD EPYC).", "Together these used 2.0 vCPU-hours."]}}